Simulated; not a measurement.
{"formula": "AgAu2Zn3", "space_group": "Cmmm", "property": "electric field gradients and quadrupole couplings", "method": {"name": "r²SCAN", "program": "dft", "known_error": "These runs use's own PAW data, which differ from the ground state's."}, "notes": ["The gradients are for atoms at rest. Vzz is the tensor's principal value of largest size. A coupling is the size of eQVzz/h, for the isotope's tabulated quadrupole moment Q (Stone, IAEA, INDC(NDS)-0833, 2021). A site's number counts its element's sites in the structure's order.", "Spin–orbit coupling is left out, which can move the gradients at and beside Au. In our tests it moved some heavy elements' by next to nothing, and Bi's in Bi₂Se₃ by over half."], "caution": "Some of these results are doubtful; see the notes after them.", "values": {"sites": {"Ag": {"Vzz_1e21_V_per_m2": 1.63, "asymmetry": 0.51}, "Au": {"Vzz_1e21_V_per_m2": 2.96, "asymmetry": 0.07, "Vzz_axis": "along c", "isotope": "197Au", "quadrupole_coupling_size_MHz": 39.2, "highest_NQR_line_MHz": 19.6}, "Zn1": {"Vzz_1e21_V_per_m2": 1.95, "asymmetry": 0.51, "isotope": "67Zn", "quadrupole_coupling_size_MHz": 5.76, "highest_NQR_line_MHz": 1.65}, "Zn2": {"Vzz_1e21_V_per_m2": -0.89, "asymmetry": 0.63, "isotope": "67Zn", "quadrupole_coupling_size_MHz": 2.62, "highest_NQR_line_MHz": 0.738}}}, "structure": {"cell": {"a": 4.375, "b": 13.149, "c": 3.253}, "sites": [["Ag", "2a", 0, 0, 0], ["Au", "4i", 0, 0.339, 0], ["Zn", "2c", 0.5, 0, 0.5], ["Zn", "4j", 0, 0.1716, 0.5]], "relaxed_in": "r²SCAN", "starting_structure": "a calculated one from the Alexandria database"}, "ground_state": {"method": "r²SCAN", "program": "dft", "energy_above_hull_meV_per_atom": 11, "magnetic_order": "none"}, "notes_on_the_results": {"notes": ["At Au, a coarser mesh of k-points changes the gradient by 11%.", "By Löwdin's projections in the DFT code, Au's d orbitals hold 9.79 electrons, and dxy + dx²−y² − (dxz + dyz)/2 − dz² is 0.00, with z along the axis of Vzz. These counts move charge from anions to cations, so they compare only between sites with like neighbours, and to about 0.03 electron. A positive imbalance makes Vzz more positive, but uneven p orbitals, which aren't counted, often outweigh it.", "The gradient at Au is less sure than the known error says. Those of linear gold(I) were 11 to 38% too small, and those of square-planar gold(III) up to 1.9 mm/s off, most of all where the measured one is near zero.", "At Ag, Zn1 and Zn2, a coarser mesh of k-points may change the gradient by up to a quarter, or by 0.04 × 10²¹ V/m² where it is small."]}, "run_times": {"this_property": ["r²SCAN single point with electric field gradients (6 atoms, 4,160 k-points): 37 s on 4 vCPUs (Intel Xeon).", "r²SCAN single point with electric field gradients on a coarser k-mesh as a check (6 atoms, 1,950 k-points): 80 s on 4 vCPUs (Intel Xeon).", "r²SCAN single point (6 atoms, 972 k-points): 32 s on 4 vCPUs (AMD EPYC).", "Together these used 9.9 vCPU-minutes."]}}